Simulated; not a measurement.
{"formula": "BaGa3Ge", "space_group": "I4mm", "property": "electric field gradients and quadrupole couplings", "method": {"name": "r²SCAN", "program": "dft", "known_error": "In our tests on 74 crystals, 83 quadrupole couplings of various elements lay typically 10% from the measured ones, and within 25% four times in five, though small ones can be far off."}, "notes": ["The gradients are for atoms at rest. Vzz is the tensor's principal value of largest size. A coupling is the size of eQVzz/h, for the isotope's tabulated quadrupole moment Q (Stone, IAEA, INDC(NDS)-0833, 2021). A site's number counts its element's sites in the structure's order."], "caution": "Some of these results are doubtful; see the notes after them.", "structure": {"cell": {"a": 4.696, "c": 10.278}, "sites": [["Ba", "2a", 0, 0, 0], ["Ga", "2a", 0, 0, 0.3687], ["Ga", "4b", 0, 0.5, 0.2484], ["Ge", "2a", 0, 0, 0.6211]], "relaxed_in": "r²SCAN", "starting_structure": "a calculated one from the Alexandria database"}, "values": {"sites": {"Ba": {"Vzz_1e21_V_per_m2": 2.9, "asymmetry": 0.0, "isotope": "137Ba", "quadrupole_coupling_size_MHz": 16.5, "highest_NQR_line_MHz": 8.27}, "Ga1": {"Vzz_1e21_V_per_m2": 1.84, "asymmetry": 0.0, "Vzz_axis": "along c (towards a neighbouring Ge)", "isotope": "69Ga", "quadrupole_coupling_size_MHz": 7.61, "highest_NQR_line_MHz": 3.81}, "Ga2": {"Vzz_1e21_V_per_m2": -4.32, "asymmetry": 0.79, "Vzz_axis": "along c", "isotope": "69Ga", "quadrupole_coupling_size_MHz": 17.9, "highest_NQR_line_MHz": 9.82}, "Ge": {"Vzz_1e21_V_per_m2": -0.11, "asymmetry": 0.0, "isotope": "73Ge", "quadrupole_coupling_size_MHz": 0.527, "highest_NQR_line_MHz": 0.088}}}, "ground_state": {"method": "r²SCAN", "program": "dft", "energy_above_hull_meV_per_atom": 38, "magnetic_order": "none"}, "notes_on_the_results": {"notes": ["By Löwdin's projections, Ga1's p orbital along the axis of Vzz holds 0.69 electrons, and the two across it 0.75 each on average; Ga2's p orbital along the axis of Vzz holds 0.71 electrons, and the two across it 0.60 each on average. These counts move charge from anions to cations, so they compare only between sites with like neighbours, and to about 0.03 electron. In our tests an imbalance of under 0.2 electron followed the gradient poorly.", "At Ba and Ge, a coarser mesh of k-points may change the gradient by up to a quarter, or by 0.04 × 10²¹ V/m² where it is small.", "The remaining notes are on the crystal's structure and ground state.", "The crystal's relaxation began in space group Imm2 with 5 atoms in the primitive cell, and ended within 0.03 Å of the higher symmetry of space group I4mm."]}, "run_times": {"this_property": ["r²SCAN single point with electric field gradients (5 atoms, 3,888 k-points): 16 s on 16 vCPUs (AMD EPYC).", "r²SCAN single point with electric field gradients (5 atoms, 1,600 k-points): 27 s on 4 vCPUs (AMD EPYC).", "r²SCAN single point (5 atoms, 864 k-points): 22 s on 4 vCPUs (AMD EPYC).", "Together these used 7.5 vCPU-minutes."]}}